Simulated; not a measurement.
{"formula": "Y2RuSn2", "space_group": "Ibam", "property": "Mössbauer parameters", "of": {"nucleus": "99Ru"}, "method": {"name": "r²SCAN", "program": "dft", "known_error": "In our tests its isomer shifts missed 11 measured ones by 0.06 mm/s on average, of a range of 1.9."}, "notes": ["The parameters are for atoms at rest. Velocities are for the γ ray of 89.4 keV. The coupling is eQVzz, for the excited level's tabulated quadrupole moment Q of +231 mb (Stone, IAEA, INDC(NDS)-0833, 2021).", "The isomer shift is against Ru metal, from the density at the nucleus by a straight line that is fitted to the measured shifts of 11 sites. Four of those are complex ions, which we calculated in salts of our own choice. We haven't compared this nucleus's calculated couplings with measured ones.", "Spin–orbit coupling is left out, which can move the gradients at and beside Sn. In our tests it moved some heavy elements' by next to nothing, and Bi's in Bi₂Se₃ by over half."], "structure": {"cell": {"a": 6.311, "b": 12.718, "c": 6.239}, "sites": [["Y", "8j", 0.2128, 0.1586, 0], ["Ru", "4a", 0, 0, 0.25], ["Sn", "8j", 0.1926, 0.4139, 0]], "relaxed_in": "r²SCAN", "starting_structure": "a calculated one from the Alexandria database"}, "values": {"sites": {"Ru": {"isomer_shift_mm_per_s": -0.37, "quadrupole_coupling_mm_per_s": 0.49, "Vzz_1e21_V_per_m2": 6.31, "asymmetry": 0.67, "Vzz_axis": "along b"}}}, "ground_state": {"method": "r²SCAN", "program": "dft", "energy_above_hull_meV_per_atom": 104, "magnetic_order": "none"}, "notes_on_the_results": {"notes": ["By Löwdin's projections, Ru's d orbitals hold 7.54 electrons, and dxy + dx²−y² − (dxz + dyz)/2 − dz² is −0.13, with z along the axis of Vzz. These counts move charge from anions to cations, so they compare only between sites with like neighbours, and to about 0.03 electron. A positive imbalance makes Vzz more positive, but uneven p orbitals, which aren't counted, often outweigh it.", "The remaining notes are on the crystal's structure and ground state.", "Another structure of this formula, one from Alexandria in space group C2/m, lies 89 meV per atom below the crystal."]}, "run_times": {"this_property": ["r²SCAN single point with electric field gradients, 2 runs (10 atoms): 20 s (720 k-points) and 41 s (1,600 k-points) on 16 vCPUs (Intel Xeon).", "r²SCAN single point (10 atoms, 360 k-points): 60 s on 4 vCPUs (Intel Xeon).", "Together these used 20 vCPU-minutes."]}}